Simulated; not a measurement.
{"formula": "C18H18N2", "space_group": "P-1", "property": "relaxed structure and formation energy", "method": {"name": "r²SCAN+rVV10", "program": "dft", "known_error": "On molecular and organic crystals with hydrogen in our tests, none with a Hubbard U, it put 14 formation energies 0.1 eV per atom below their measured enthalpies, and made volumes 5% too small, on average. Its competing phases and elements may have used any of our builds. Put on one zero, their energies agreed within 0.13 meV per atom in nine of ten, but about one magnetic run in fifty ended in another state."}, "notes": ["The hull is built from a list of measured and predicted phases of these elements, in the same method. Most of those were relaxed by a learned potential and then loosely by DFT, which in a few left the potential's cell as it was.", "The formation energy leaves out zero-point energy, which matters with so much hydrogen.", "The cohesive energy is relative to free atoms, and not to free molecules.", "An organic compound can lie far above the hull and still keep, since its bonds change only over high barriers.", "The groups are judged by their atoms' distances, and leave out bonds to metals.", "A label such as C1 counts that element's sites, in the structure's order.", "The formation energy is relative to graphite, H₂ molecules and N₂ molecules.", "Our list of phases has no other structure of this formula, so none was compared.", "In a crystal of molecules, the gap in r²SCAN+rVV10 was typically 35 to 45% narrower than by G₀W₀ in our tests."], "values": {"formation_energy_eV_per_atom": 0.076, "energy_above_hull_meV_per_atom": 254, "cohesive_energy_eV_per_atom": 4.93, "band_gap_eV": 2.63, "gap_is_direct": false, "least_direct_gap_eV": 2.67, "density_g_per_cm3": 1.27, "volume_Å3_per_atom": 9.02, "magnetic_order": "none", "covalent_groups_of_non_metals_per_formula_unit": {"C14H14": 1, "C4H4N2": 1}, "dimensions_of_bonding": 0, "is_polar": false, "nearest_neighbours_Å": {"C–H": 1.07, "C–C": 1.21, "C–N": 1.33}, "neighbours": {"C1, C3 and C5": "3 C at 1.40 to 1.50 Å", "C2": "2 C at 1.21 and 1.42 Å (178° apart)", "C4": "1 H at 1.07 Å and 1 C at 1.21 Å", "C6 and C8": "3 H at 1.09 to 1.10 Å and 1 C at 1.50 Å", "C7 and C9": "1 H at 1.09 Å, 1 N at 1.33 Å and 1 C at 1.39 Å (N–C–C 122°)", "H1, H2, H3, H4, H5, H6, H7, H8 and H9": "1 C at 1.07 to 1.10 Å", "N": "2 C at 1.33 Å (117° apart)"}, "lowest_mixture_of_other_formulas": [{"formula": "CH4", "space_group": "I-43m", "share_of_atoms": 0.395, "formation_energy_eV_per_atom": -0.258, "structure_is_from": "the Materials Project"}, {"formula": "C", "share_of_atoms": 0.395}, {"formula": "NH3", "space_group": "P2_13", "share_of_atoms": 0.21, "formation_energy_eV_per_atom": -0.365, "structure_is_from": "the Materials Project"}], "energy_above_that_mixture_meV_per_atom": 254}, "measured": ["Measured at 200 K: a = 6.171 Å, b = 6.267 Å, c = 9.912 Å, α = 101.27°, β = 99.20° and γ = 90.76° (Bosch, Crystal Growth & Design, 2010; COD 4501924). The relaxed volume is 7.5% smaller. In the measured cell, the relaxed fractional coordinates put every atom but H within 0.11 Å of its measured place, and every H within 0.28 Å. A measured place of H is often rough, above all where it was found with X-rays, which hardly see H and put it too near the atom that it is bonded to. One C atom's nearest C in the measured crystal lies at 1.19 Å, and in the relaxed one those two lie 1.21 Å apart. Either the calculation or the measurement may be at fault, since published coordinates are often much less sure than the cell.", "Measured: volume 9.76 Å³/atom (200 K, diffraction)."], "structure": {"cell": {"a": 6.051, "b": 6.231, "c": 9.466, "alpha": 101.47, "beta": 100.55, "gamma": 92.02}, "sites": [["C", "2i", 0.0445, 0.3437, 0.3839], ["C", "2i", 0.0924, 0.1832, 0.2664], ["C", "2i", 0.1255, 0.7059, 0.5411], ["C", "2i", 0.1383, 0.0468, 0.168], ["C", "2i", 0.1708, 0.5488, 0.4248], ["C", "2i", 0.2588, 0.9235, 0.5861], ["C", "2i", 0.2865, 0.469, 0.9289], ["C", "2i", 0.354, 0.5985, 0.3462], ["C", "2i", 0.4131, 0.2932, 0.9532], ["H", "2i", 0.1123, 0.4425, 0.8704], ["H", "2i", 0.1817, 0.9278, 0.0806], ["H", "2i", 0.173, 0.0455, 0.6513], ["H", "2i", 0.2877, 0.9847, 0.4903], ["H", "2i", 0.3122, 0.7321, 0.2887], ["H", "2i", 0.3411, 0.1249, 0.9142], ["H", "2i", 0.3822, 0.4553, 0.2665], ["H", "2i", 0.4248, 0.9098, 0.652], ["H", "2i", 0.5128, 0.653, 0.4234], ["N", "2i", 0.3728, 0.6764, 0.9756]], "relaxed_in": "r²SCAN+rVV10", "before_relaxation": {"source": "a measured one from the Crystallography Open Database", "space_group": "P-1", "cell": {"a": 6.171, "b": 6.267, "c": 9.912, "alpha": 101.27, "beta": 99.2, "gamma": 90.76}, "sites": [["C", "2i", 0.0418, 0.3495, 0.3863], ["C", "2i", 0.0894, 0.1916, 0.2693], ["C", "2i", 0.1243, 0.6993, 0.5413], ["C", "2i", 0.1338, 0.0615, 0.1748], ["C", "2i", 0.167, 0.5478, 0.4264], ["C", "2i", 0.2566, 0.9121, 0.5882], ["C", "2i", 0.2984, 0.4826, 0.9317], ["C", "2i", 0.3437, 0.5955, 0.3464], ["C", "2i", 0.4124, 0.3019, 0.9515], ["H", "2i", 0.1527, 0.4631, 0.8813], ["H", "2i", 0.1694, 0.9573, 0.0991], ["H", "2i", 0.1811, 0.0136, 0.6514], ["H", "2i", 0.2726, 0.9742, 0.5067], ["H", "2i", 0.3066, 0.7231, 0.3053], ["H", "2i", 0.3426, 0.1619, 0.915], ["H", "2i", 0.3549, 0.4696, 0.2721], ["H", "2i", 0.4023, 0.8868, 0.6368], ["H", "2i", 0.4846, 0.625, 0.4098], ["N", "2i", 0.3838, 0.6838, 0.9802]]}}, "notes_on_the_results": {"notes": ["DFT reaches this structure both by itself and after a learned potential has taken the relaxation's first steps. No distortion of lower symmetry was looked for, except any that an order of spins or orbitals brings, so the crystal may be unstable against one.", "Its volume ends 8% smaller than in the measured structure from which it began. The calculation leaves out thermal and zero-point expansion.", "The strongest bonds, judged by their lengths, form separate C₁₄H₁₄ and C₄H₄N₂ groups, and the shortest contact between those is H–N at 2.17 Å. Between atoms other than H it is C–N at 3.19 Å.", "No moments survive from a start with parallel spins.", "The band gap is indirect, from the zone-boundary point k = (0, 0, 0.5) to Γ. The least direct gap lies at the zone-boundary point k = (0, 0, 0.5). Here k is in the reciprocal axes of the conventional cell."]}, "run_times": {"relaxation_and_ground_state": ["The learned potential PET-MAD, first guess at the structure, which DFT may not use (38 atoms): 26 s on 4 vCPUs (AMD EPYC).", "r²SCAN+rVV10 single point, 2 runs (38 atoms, spin-polarised): 8 s (24 k-points) and 8 s (32 k-points) on 16 vCPUs (AMD EPYC).", "r²SCAN+rVV10 relaxation, 5 runs (38 atoms): from 7 s (24 k-points, 2 steps) to 26 s (24 k-points, 13 steps) on 16 vCPUs, summing to 74 s.", "r²SCAN+rVV10 single point with band energies, 3 runs (38 atoms, 36 k-points): from 5 s (bands at 15 k-points) to 11 s (bands at 145 k-points) on 16 vCPUs (AMD EPYC), summing to 26 s.", "Together these used 33 vCPU-minutes."]}}